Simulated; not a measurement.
{"formula": "BaCa(CO3)2", "space_group": "P321", "property": "point defect", "of": {"defect": "O vacancy", "site": ["O", "6g", 0.1902, 0.5139, 0.6401]}, "method": {"name": "HSE06 supercell at one k-point, with the atoms held where r²SCAN left them after a search in PBEsol, and corrected for its size", "program": "VASP 6.6.1, with our DFT code for the band gap and the permittivities, and pydefect 0.10.1 for the correction", "known_error": "Seven anion vacancies' levels were 0.5 eV from measured ones on average."}, "notes": ["The remaining notes are on the crystal's structure and ground state.", "The gap in r²SCAN is typically 20 to 30% too narrow, by our tests."], "caution": "Some of these results are doubtful; see the notes after them.", "structure": {"cell": {"a": 8.69, "c": 6.125}, "sites": [["Ba", "3e", 0.3122, 0, 0], ["Ca", "3f", 0.6387, 0, 0.5], ["C", "2c", 0, 0, 0.2656], ["C", "2d", "1/3", "2/3", 0.1833], ["C", "2d", "1/3", "2/3", 0.6439], ["O", "6g", 0.0051, 0.8547, 0.2593], ["O", "6g", 0.1791, 0.6539, 0.1807], ["O", "6g", 0.1902, 0.5139, 0.6401]], "relaxed_in": "r²SCAN", "starting_structure": "a measured one from the Crystallography Open Database"}, "values": {"host_band_gap_eV": 6.1, "stable_charges": [2, 1, 0], "further_charges_may_be_stable": true, "transition_levels": [{"charges": "+2/+1", "above_valence_band_eV": 1.78, "below_conduction_band_eV": 4.32}, {"charges": "+1/0", "above_valence_band_eV": 2.44, "below_conduction_band_eV": 3.66}]}, "ground_state": {"method": "r²SCAN", "program": "our DFT code", "energy_above_hull_meV_per_atom": 0, "magnetic_order": "none"}, "notes_on_the_results": {"notes": ["Charges from +2 to 0 were calculated, in a supercell of 90 atoms whose images lie 10.6 Å apart. There, at one mean-value k-point, away from Γ, VASP relaxed seven defect structures with PBEsol, and then, with r²SCAN, the best at each charge that the defect held. A relaxation stops, often at its first step in the second functional, once it is predicted to gain under 4 meV more in the first or 8 meV in the second, and that gain is counted. One that runs out of steps may have up to 50 meV left. The size correction (after Kumagai and Oba) uses a static permittivity of 7.0 to 7.9 by axis. Of three sites it is on the one that is lowest at a charge of +2, by 0.03 and 0.15 eV in PBEsol. Its other charges were started only there, and on another site its levels may differ.", "VASP then ran HSE06 on three of the defect's structures and on the perfect cell, with the atoms held. Those are the states that were stable in r²SCAN or might become so, and the hybrid hasn't tested any other charge. The valence-band top is the perfect cell's highest level, moved by r²SCAN's step from its k-point to the true top, and the gap of 6.1 eV is HSE06's by our DFT code.", "As the Fermi level rises through the gap, the defect's charge goes from +2 to +1, then 0. (+2/+1) lies 1.78 eV above the valence-band top and 4.32 eV below the conduction-band bottom. (+1/0) lies 2.44 eV above the valence-band top and 3.66 eV below the conduction-band bottom. No negative state was found to be stable in the gap.", "Counting from the valence-band top, the study from r²SCAN's energies, in the same gap, has (+2/+1) at 1.62 eV; (+1/0) at 2.36 eV.", "At a charge of +2, its nearest C (at first 1.29 Å away) moves about 0.1 Å outwards. At a charge of +1, with one unpaired electron and 93% of the atoms' spin on one C and two O, its nearest C (at first 1.29 Å away) moves about 0.45 Å outwards. At a charge of 0, its nearest C (at first 1.29 Å away) moves about 0.25 Å inwards.", "No run was made at a negative charge, since the search stops where PBEsol shows no level of the defect's own for more electrons, so such a state isn't ruled out.", "HSE06 often makes so wide a gap too narrow, by a few tenths of an eV or, in the widest, by over 2 eV, so levels may lie further from one edge or both than is given, and one just inside the true gap may be missed.", "Another form of this crystal is 3 meV per atom lower, so this one may be unstable to a distortion that this supercell can't hold."]}, "run_times": {"this_property": ["Our DFT code, r²SCAN single point (30 atoms, 36 k-points): 22 s on 4 vCPUs (AMD EPYC).", "Our DFT code, HSE06 single point (30 atoms, 18 k-points): 71 s on 16 vCPUs (AMD EPYC).", "Our DFT code, r²SCAN single point with band energies (30 atoms, 60 k-points, bands at 4 k-points): 23 s on 4 vCPUs (AMD EPYC).", "Our DFT code, r²SCAN DFPT Γ-point phonons, permittivity and Born charges with their ground state (30 atoms, 36 k-points, further k-points of its own for the field's response): 93 s on 16 vCPUs (AMD EPYC).", "pydefect, finite-size charge corrections, 10 runs: 2 to 3 s each on 4 vCPUs, summing to 25 s.", "Its runs, timed or not, include those on the perfect crystal, and the semilocal search for the defect's structures."]}}